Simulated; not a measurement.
{"formula": "Ca2Mg3Cu", "space_group": "P6_3/mmc", "property": "optical response and colour of a metal", "method": {"name": "r²SCAN", "program": "dft", "known_error": "In our tests on 21 metals, its reflectance near 633 nm missed the measured one by 4 percentage points in the median, but by 19 to 28 in copper, TiN and AuAl₂, and in an earlier test by 38 in VN."}, "notes": ["The spectrum is that of independent particles, without local fields or spin–orbit coupling. The free electrons' damping isn't calculated, but taken as 0.1 eV. The transitions between bands are smeared by 0.1 eV, and their lifetimes, which would smooth peaks and dips, are left out.", "A reflectance is a flat surface's at normal incidence, and the colour is that of its mirror reflection in daylight. They and ε are means over polarisations. The film is free-standing and has that mean ε, and the sunlight is AM1.5G. The sphere is far smaller than the wavelength, and a value for a range is a mean over photon energy.", "The lowest plasmon is taken as the first energy at which ε₁ rises through zero with an ε₂ under 2, or under 5 if that zero is sharp. The strongest peak of energy loss can lie far higher. Over 8 eV ε₁ often grazes zero, so the plasmon can be many eV wide, and another zero could have counted. Its energy hasn't been tested against measurement."], "structure": {"cell": {"a": 6.058, "c": 9.429}, "sites": [["Ca", "4f", "1/3", "2/3", 0.0574], ["Mg", "6h", 0.8387, 0.6774, 0.25], ["Cu", "2a", 0, 0, 0]], "relaxed_in": "r²SCAN", "starting_structure": "a calculated one from the Alexandria database"}, "values": {"unscreened_plasma_energy_of_free_electrons_eV": 4.48, "least_unscreened_plasma_energy_over_polarisations_eV": 4.37, "polarisation_of_plasmon_and_onset": "none, as they are those of the mean ε", "lowest_plasmon_eV": 10.35, "interband_onset_eV": null, "reflectance_percent": {"450 nm": 63, "550 nm": 80, "633 nm": 82, "650 nm": 81}, "permittivity_at_633_nm": {"ε1": -16, "ε2": 7.7}, "interband_ε2": {"0.5 eV": 102, "0.75 eV": 42, "1 eV": 37, "1.25 eV": 24, "1.5 eV": 17, "2 eV": 6.9, "3 eV": 4.4, "5 eV": 2.8}, "plasmonic_quality_−ε1/ε2_at_633_nm": 2.0, "colour_CIELAB": {"L*": 91, "a*": -3, "b*": 12, "C*": 13}, "sunlight_absorbed_by_an_opaque_piece_percent": 22, "daylight_through_a_10_nm_film_percent": 46, "width_of_hyperbolic_range_eV": 0.0, "absorption_of_a_small_sphere_in_water_um2_per_um3": {"400 to 700 nm": 33, "700 to 1350 nm": 3.1}, "mean_interband_ε2_from_800_to_2500_nm": 38}, "ground_state": {"method": "r²SCAN", "program": "dft", "energy_above_hull_meV_per_atom": 56, "magnetic_order": "none"}, "notes_on_the_results": {"notes": ["The free electrons' plasma energy is 4.48 eV (4.4 across c and 4.7 along c). With the transitions between bands, the lowest plasmon lies at 10.35 eV, where the mean ε₁ rises through zero and ε₂, with the free electrons' part, is 0.29.", "The mean ε₂ of the transitions between bands is already over 1 at 0.3 eV, the lowest energy that is looked at, so no onset is given. A clear window, in which it stays under 1 just above the plasmon, is looked for only where the plasmon lies under 5 eV.", "The absorption of a small sphere of it in water has no strong, clear peak between 0.5 and 5 eV, but rises to 154 μm² per μm³ by 5 eV. The sphere's plasmon needs ε₁ near −3.5 and a small ε₂."]}, "run_times": {"this_property": ["r²SCAN single point with independent-particle optics (12 atoms, 245 k-points, 175 bands, k·p interpolation between the k-points): 1.8 min on 4 vCPUs (AMD EPYC)."]}}